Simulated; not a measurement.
{"formula": "Fe2O3", "space_group": "Pbcn", "property": "surface energy and band edges", "of": {"face": "(1 0 1)", "termination": "O, with Fe at 0.14 Å beneath it as cut"}, "method": {"name": "r²SCAN+U (U = 2.5 eV on Fe) on a slab, with HSE06 for the band edges that are marked so", "program": "dft", "known_error": "Magnets with a gap are untested, and on ten faces of other crystals ionisation energies were on average 0.8 eV too low in r²SCAN and 0.4 eV off in HSE06, and up to 1.7 and 1.1 too low. No slab in those tests had a U."}, "notes": ["The slab was started in the crystal's magnetic order, and no other was tried at the face.", "The band edges are the crystal's own, and leave out the face's states in the gap.", "The moments are sizes, for each element's outermost atoms, however deep those lie. Each is within a sphere whose radius is about 0.4 of its atom's shortest bond, so a change in that bond at the face changes the value by that alone.", "The cut breaks 26.0 Fe–O (1.96 to 2.15 Å) bonds per nm², for the two new faces together.", "With a U, the d or f electrons at a face may have several states, and no other was sought.", "The slab is bare and stoichiometric. A learned potential (PET-OMat) chose its cut and starting positions, from which r²SCAN+U relaxed it, with its middle held. A reconstruction may have been missed.", "The remaining notes are on the crystal's structure and ground state.", "A real form can lie above another if it is made at high pressure or temperature. DFT can also misrank two forms, as r²SCAN puts rutile above anatase, and hcp Co above bcc.", "In our tests on oxides, the gap in r²SCAN with a U missed measured ones by 0.5 eV on average, and was about as often too wide as too narrow.", "r²SCAN+U can choose the wrong magnetic order, or give one to a crystal that really has none."], "values": {"surface_energy_J_per_m2": 1.41, "ionisation_energy_eV": 6.49, "electron_affinity_eV": 4.36, "ionisation_energy_hse06_eV": 7.17, "electron_affinity_hse06_eV": 4.1, "gap_at_face_eV": 1.96, "filled_surface_states_above_valence_top_eV": 0.17, "tensile_surface_stress_averaged_over_directions_N_per_m": -1.8, "outer_atoms_move_out_from_slab_middle_A": {"O": -0.44}, "moment_within_spheres_of_topmost_atoms_μB": {"Fe": 3.59}, "their_moment_within_spheres_in_the_crystal_μB": {"Fe": 3.9}}, "measured": ["Measured on Fe2O3 (α, R-3c): electron affinity 4.5 eV.", "Measured on Fe2O3 (hematite (alpha, corundum type), R-3c): ionisation energy 6.6 eV (film, photoelectron spectroscopy).", "Measured on Fe2O3 (R-3c): mean surface energy 1.357 J/m².", "Measured on Fe2O3 (R-3c): mean surface energy 1.35 J/m² (300 K)."], "structure": {"cell": {"a": 7.423, "b": 5.07, "c": 5.241}, "sites": [["Fe", "8d", 0.113, 0.248, 0.0273], ["O", "4c", 0, 0.9527, 0.25], ["O", "8d", 0.1538, 0.3929, 0.4001]], "relaxed_in": "r²SCAN+U (U = 2.5 eV on Fe)", "starting_structure": "a calculated one from the Materials Project", "slab": {"atoms": 100, "thickness_A": 21.4, "surface_cell": {"a": 5.07, "b": 9.09, "gamma": 90.0}}}, "ground_state": {"method": "r²SCAN+U", "program": "dft", "energy_above_hull_meV_per_atom": 58, "magnetic_order": "antiferromagnetic"}, "notes_on_the_results": {"notes": ["Relaxing forms new Fe–O bonds of 2.10 Å in place of severed ones.", "The remaining notes are on the crystal's structure and ground state.", "The crystal lies 58 meV per atom above another structure of this formula, a measured one (COD 2101167) in space group R-3c."]}, "run_times": {"this_property": ["The learned potential PET-OMat, first guess at the structure, which DFT may not use (20 atoms): 15 s on 4 vCPUs (AMD EPYC).", "The learned potential PET-OMat, screening and relaxations of candidate slabs, 4 runs: from 61 s (at most 96 atoms, 1 face) to 5.1 min (at most 96 atoms, 10 faces) on 16 vCPUs (AMD EPYC), summing to 12 min.", "r²SCAN+U relaxation in a fixed cell, 6 runs (spin-polarised, cell with vacuum): from 37 s (40 atoms, 12 k-points, 5 steps) to 2.0 min (100 atoms, 8 k-points, 5 steps) on 16 vCPUs (AMD EPYC), summing to 6.8 min.", "r²SCAN+U single point, 10 runs (spin-polarised): from 11 s (20 atoms, 72 k-points) to 89 s (100 atoms, 12 k-points, cell with vacuum) on 16 vCPUs (AMD EPYC), summing to 6.0 min.", "r²SCAN+U single point, 2 runs (20 atoms, spin-polarised): 18 s (60 k-points) and 20 s (4×4×4 k-mesh) on 4 vCPUs (AMD EPYC).", "r²SCAN+U single point with band energies, 3 runs (spin-polarised, cell with vacuum): from 1.9 min (60 atoms, 16 k-points, bands at 28 k-points) to 3.5 min (100 atoms, 12 k-points, bands at 22 k-points) on 16 vCPUs (AMD EPYC), summing to 7.7 min.", "r²SCAN+U single point with band energies (20 atoms, 32 k-points, bands at 1 k-point, spin-polarised): 13 s on 4 vCPUs (AMD EPYC).", "HSE06 single point with band energies (20 atoms, 32 k-points, bands at 6 k-points, spin-polarised): 37 s on 16 vCPUs (AMD EPYC).", "HSE06 single point, 3 runs (spin-polarised, cell with vacuum): from 93 s (40 atoms, 6 k-points) to 3.1 min (60 atoms, 6 k-points) on 16 vCPUs (AMD EPYC), summing to 6.3 min.", "Together these used 10 vCPU-hours.", "These runs were for 3 cuts of its faces together."]}}